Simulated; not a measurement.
{"formula": "Fe3PtAl4", "space_group": "Pmmm", "property": "electric field gradients and quadrupole couplings", "method": {"name": "r²SCAN", "program": "dft", "known_error": "These runs use the DFT code's usual PAW data, as the ground state did."}, "notes": ["The gradients are for atoms at rest. Vzz is the tensor's principal value of largest size. A coupling is the size of eQVzz/h, for the isotope's tabulated quadrupole moment Q (Stone, IAEA, INDC(NDS)-0833, 2021). A site's number counts its element's sites in the structure's order.", "Spin–orbit coupling is left out, which can move the gradients at and beside Pt. In our tests it moved some heavy elements' by next to nothing, and Bi's in Bi₂Se₃ by over half.", "We haven't compared a gradient at Pt with measurement, so the known error doesn't cover it.", "The gradients are those of the magnetic state, whose order, uneven filling of the orbitals or slight distortion can give a site a gradient or an asymmetry that the structure's symmetry forbids. Where it makes a site's atoms differ, the largest is given. An NQR line leaves out the hyperfine field of that order, which would split it.", "The remaining notes are on the crystal's structure and ground state.", "r²SCAN puts the magnetic metals Cr, Fe and Co too low in energy beside many of their compounds, so one that has been made can seem unstable, most of all where that element is among its competing phases.", "r²SCAN can give a metal moments that are too large, or that the real one lacks, and can choose the wrong order."], "caution": "The crystal's structure or ground state is in some doubt; see the notes after the results.", "structure": {"cell": {"a": 3.429, "b": 3.908, "c": 7.792}, "sites": [["Fe", "1a", 0, 0, 0], ["Fe", "2r", 0, 0.5, 0.2461], ["Pt", "1c", 0, 0, 0.5], ["Al", "1f", 0.5, 0.5, 0], ["Al", "1h", 0.5, 0.5, 0.5], ["Al", "2s", 0.5, 0, 0.2433]], "relaxed_in": "r²SCAN", "starting_structure": "a guess, made by putting other elements into a known structure and scaling its cell"}, "values": {"sites": {"Fe1": {"Vzz_1e21_V_per_m2": -2.83, "asymmetry": 0.06}, "Fe2": {"Vzz_1e21_V_per_m2": -4.85, "asymmetry": 0.02}, "Pt": {"Vzz_1e21_V_per_m2": 20.9, "asymmetry": 0.43, "Vzz_axis": "along a"}, "Al1": {"Vzz_1e21_V_per_m2": -0.95, "asymmetry": 0.46, "isotope": "27Al", "quadrupole_coupling_size_MHz": 3.38, "highest_NQR_line_MHz": 0.977}, "Al2": {"Vzz_1e21_V_per_m2": -0.69, "asymmetry": 0.17, "isotope": "27Al", "quadrupole_coupling_size_MHz": 2.46, "highest_NQR_line_MHz": 0.733}, "Al3": {"Vzz_1e21_V_per_m2": -0.8, "asymmetry": 0.4, "isotope": "27Al", "quadrupole_coupling_size_MHz": 2.83, "highest_NQR_line_MHz": 0.824}}}, "ground_state": {"method": "r²SCAN", "program": "dft", "energy_above_hull_meV_per_atom": 73, "magnetic_order": "antiferromagnetic"}, "notes_on_the_results": {"notes": ["By Löwdin's projections in the DFT code, Pt's d orbitals hold 9.04 electrons, and dxy + dx²−y² − (dxz + dyz)/2 − dz² is −0.05, with z along the axis of Vzz. These counts move charge from anions to cations, so they compare only between sites with like neighbours, and to about 0.03 electron. A positive imbalance makes Vzz more positive, but uneven p orbitals, which aren't counted, often outweigh it.", "The gradient at Pt is what is left of large parts that cancel.", "At Fe1, Fe2, Al1, Al2 and Al3, a coarser mesh of k-points may change the gradient by up to a quarter, or by 0.04 × 10²¹ V/m² where it is small.", "The remaining notes are on the crystal's structure and ground state.", "The crystal's relaxation moved far from the starting structure."]}, "run_times": {"this_property": ["r²SCAN single point with electric field gradients (16 atoms, 864 k-points, spin-polarised): 2.3 min on 16 vCPUs (Intel Xeon).", "r²SCAN single point with electric field gradients on a coarser k-mesh as a check (16 atoms, 462 k-points, spin-polarised): 94 s on 4 vCPUs (Intel Xeon).", "r²SCAN single point (16 atoms, 440 k-points, spin-polarised): 43 s on 16 vCPUs (Intel Xeon).", "Together these used 55 vCPU-minutes."]}}